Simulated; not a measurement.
{"material": "amorphous SiO₂/largely crystalline HfO₂ with an oxide layer of 75% Th and 25% Ge", "family": "dipole layers between amorphous silica and largely crystalline hafnia", "design": {"dopant": "Ge", "codopant": "Th", "share": 75}, "added_cations_1e14_per_cm2": {"Ge": 1.81, "Th": 5.44}, "method": "Learned potentials made this structure. NEP89 quenched the two films, and PET-MAD relaxed them, and then, with every mass set to 25 u, melted the middle of the stack at 5000 K, held it at 3200 K for 4.5 ps, cooled it to 1400 K in 9 ps and then to 100 K, and relaxed it. r²SCAN at 500 eV (PAW, Γ point, dipole correction) then relaxed it for up to 12 steps, towards 0.12 eV/Å. Atoms tagged 0 stayed where the potentials put them, and those tagged 2 moved as one body. The undoped stacks' and crystalline oxides' values were calculated beforehand in the DFT code, with the same PAW files. A threshold shift is the vacuum step of a blank, which is the same stack with a layer of HfO₂, less this stack's.", "check_against_measurements": "This method missed its check: for six elements, differences between mean shifts were 0.32 V off, where 0.25 was allowed and predicting no change gives 0.44. That supports a large change's direction, and not its size. The other quantities are unchecked. No measured shift was compared for Ge. No measured shift was compared for Th.", "limits": "There is no silicon channel, gate metal or fixed charge, and the layer was put at the interface by hand. The potentials have no explicit long-range electrostatics. PET-MAD's energies favour large dipoles more than r²SCAN's do, so it probably exaggerates differences between layers. The slab's free faces can set its gap. The melt's height is fixed by an assumed volume for each oxide, which the added thickness mostly repeats.", "note": "This is one small glass. Its step scatters from glass to glass by 0.6 to 1.2 V, depending on the layer, so only the mean of many is a prediction. A state's shares are as the DFT code divides it among the atoms, and another division would give other shares.", "zero_of_the_shifts": "The blank only adds HfO₂ to HfO₂, which should shift nothing, yet its vacuum step lies 0.26 ± 0.05 V from that of the stack with no layer, for an unknown cause. So the zero of these shifts is unsure by about that much, and those from the blank were mostly more negative than the measured ones.", "threshold_shift_of_all_cells_V": {"mean": -0.305, "standard_error": 0.062, "cells": 126, "mean_from_the_stack_with_no_layer": -0.036}, "r2SCAN": {"vacuum_step_hafnia_less_silica_eV": -0.964, "slab_gap_eV": 4.253, "highest_filled_state_shares": {"Si": 0.0, "O": 0.82, "Hf": 0.01, "Th": 0.17, "Ge": 0.0}, "lowest_empty_state_shares": {"Si": 0.0, "O": 0.55, "Hf": 0.28, "Th": 0.07, "Ge": 0.09}, "threshold_shift_V": -0.303, "largest_force_left_eV_per_angstrom": 0.108, "dopants": {"Ge": {"effective_coordination_number": 3.99, "oxygen_bond_angstrom": 1.752, "share_of_its_oxygens_on_Si": 0.0, "share_of_its_oxygens_on_Hf": 0.62}, "Th": {"effective_coordination_number": 5.29, "oxygen_bond_angstrom": 2.331, "share_of_its_oxygens_on_Si": 0.35, "share_of_its_oxygens_on_Hf": 0.46}}, "Si_O_Si_bridges": 44, "oxygens_on_one_Si": 8, "O_O_bonds": 0}, "structure_from_the_learned_potentials": {"cell_angstrom": [10.5, 10.5, 30.0], "elements": "Si O Si O O O O O O Si O O Si O O O Si O O O Si O O O Si O O O O O Si O Si Si Si Si Si Si O O O O O Si Si O O O Si O O Si O Si Si O O Si O Si O O O O Si O O O O O Si O O O O Hf O O O O Hf O O Hf O Hf Hf O O O O O Hf O Hf O Hf O Hf Hf Hf O Hf O Hf O Hf O Hf O O Hf O O Hf O Hf O O O O O O Hf Hf Hf Hf O O O O Hf O O O O O O O O O Hf O O Th Th O Ge Th O O O O Th O O O O Th O O O O Th O O O Ge", "tags": "110101100111101110000000111110101111000111001001001010011001101110010001122221121222121211112112111212122211222112112211121112211222222211112212111111111111111111111111", "positions_angstrom": [[1.053, 5.163, 13.294], [8.916, 1.837, 13.291], [9.562, 9.841, 6.704], [2.306, 5.716, 12.378], [8.583, 8.67, 6.096], [0.528, 3.81, 12.477], [1.032, 1.265, 11.831], [3.155, 3.699, 8.26], [9.185, 4.072, 6.0], [3.416, 4.869, 11.594], [0.052, 9.612, 10.551], [9.391, 9.333, 12.87], [6.668, 8.666, 9.717], [2.905, 9.26, 7.992], [2.628, 0.049, 10.126], [5.873, 3.388, 10.202], [3.578, 9.333, 9.496], [1.441, 1.63, 7.695], [7.373, 2.01, 6.179], [2.531, 6.176, 7.71], [7.741, 3.559, 6.631], [5.068, 5.57, 7.989], [2.299, 7.861, 5.769], [6.284, 1.317, 8.451], [1.391, 10.304, 11.152], [1.154, 2.998, 9.954], [7.844, 9.556, 10.466], [4.918, 4.87, 12.226], [6.754, 0.47, 12.764], [8.574, 0.166, 7.721], [5.457, 0.008, 13.637], [7.752, 3.458, 8.286], [3.413, 8.734, 12.358], [6.976, 2.497, 9.384], [6.237, 4.155, 11.599], [7.671, 1.712, 12.277], [7.122, 0.737, 7.194], [2.515, 6.272, 6.092], [0.587, 4.054, 7.715], [1.895, 9.454, 12.485], [7.812, 9.638, 20.548], [8.959, 7.384, 11.153], [2.121, 0.061, 5.791], [1.067, 1.28, 6.126], [7.519, 6.762, 11.632], [4.037, 5.784, 5.615], [10.129, 0.573, 5.792], [3.398, 8.26, 10.76], [3.575, 5.255, 8.544], [0.416, 9.106, 7.216], [3.493, 5.473, 10.115], [7.108, 8.424, 6.795], [7.293, 7.029, 13.197], [5.492, 5.781, 6.429], [1.964, 9.177, 6.666], [5.222, 9.4, 9.369], [4.442, 9.987, 12.482], [1.657, 3.068, 8.432], [7.347, 8.009, 8.355], [1.405, 2.838, 11.53], [6.339, 7.456, 10.742], [6.373, 9.893, 6.636], [3.771, 7.718, 13.539], [2.971, 3.289, 11.738], [9.192, 9.011, 11.292], [0.985, 2.749, 5.417], [1.237, 5.369, 5.544], [7.87, 1.879, 10.64], [6.233, 7.219, 6.163], [6.572, 4.59, 6.103], [0.334, 4.105, 6.114], [7.448, 5.175, 11.328], [5.675, 9.365, 14.786], [2.317, 8.25, 22.762], [0.554, 3.317, 24.577], [4.066, 7.136, 23.049], [5.811, 5.73, 22.563], [0.583, 1.672, 20.921], [7.747, 4.493, 20.223], [7.57, 0.51, 24.514], [6.155, 0.055, 20.462], [4.062, 3.321, 24.576], [0.56, 0.508, 24.52], [4.059, 1.885, 23.051], [1.672, 4.764, 14.731], [0.566, 7.134, 23.056], [9.274, 5.951, 20.389], [7.557, 3.319, 24.573], [6.247, 1.173, 18.775], [8.558, 5.404, 15.62], [2.459, 6.368, 18.577], [5.791, 6.377, 18.634], [9.308, 4.469, 24.15], [7.486, 6.841, 20.984], [5.901, 5.528, 20.503], [2.304, 0.473, 22.566], [9.326, 0.413, 20.339], [6.711, 7.196, 16.032], [0.689, 2.837, 18.803], [2.308, 4.468, 24.151], [4.137, 7.747, 18.856], [5.809, 3.001, 22.756], [4.832, 7.428, 15.283], [4.058, 5.76, 24.517], [0.556, 1.883, 23.048], [4.072, 8.568, 24.577], [1.8, 5.682, 16.604], [5.511, 3.687, 19.328], [5.811, 4.47, 24.145], [7.565, 8.569, 24.575], [5.816, 8.253, 22.754], [2.113, 5.478, 20.427], [2.538, 3.569, 19.385], [9.309, 5.729, 22.57], [7.463, 5.895, 17.378], [9.277, 10.168, 18.226], [9.319, 9.721, 24.146], [9.319, 8.251, 22.762], [2.662, 9.123, 19.243], [2.029, 1.944, 14.385], [4.018, 1.474, 20.758], [0.57, 8.566, 24.583], [0.294, 4.494, 20.042], [7.402, 2.817, 19.137], [1.996, 0.19, 20.402], [7.561, 1.885, 23.044], [5.818, 9.718, 24.146], [8.932, 6.537, 18.491], [7.211, 1.031, 16.308], [5.813, 0.476, 22.563], [7.557, 5.762, 24.523], [7.565, 7.136, 23.05], [4.062, 0.51, 24.519], [2.307, 2.997, 22.765], [9.314, 0.476, 22.559], [2.302, 5.725, 22.567], [0.601, 6.831, 20.915], [1.569, 1.001, 18.626], [7.569, 3.863, 17.429], [0.578, 7.206, 16.367], [0.56, 5.758, 24.528], [2.317, 9.719, 24.151], [7.526, 1.691, 20.936], [9.308, 3.003, 22.757], [0.423, 0.557, 14.308], [0.83, 9.055, 17.722], [5.874, 3.823, 15.219], [4.055, 3.096, 20.054], [8.968, 7.467, 14.596], [0.342, 9.613, 20.298], [4.021, 4.496, 21.123], [6.79, 3.075, 12.69], [1.485, 10.069, 16.005], [7.906, 3.27, 15.172], [10.403, 6.25, 13.454], [4.138, 6.965, 20.771], [4.087, 8.419, 16.837], [4.89, 1.21, 14.568], [3.731, 3.151, 15.126], [3.748, 5.812, 15.955], [9.727, 1.729, 16.016], [3.974, 2.011, 16.974], [9.285, 2.089, 18.982], [5.103, 0.215, 16.906], [5.284, 9.36, 19.107], [9.306, 9.527, 15.676], [1.011, 3.999, 17.246], [8.788, 0.384, 16.698]]}, "structure_after_r2SCAN": {"cell_angstrom": [10.5, 10.5, 30.0], "elements": "Si O Si O O O O O O Si O O Si O O O Si O O O Si O O O Si O O O O O Si O Si Si Si Si Si Si O O O O O Si Si O O O Si O O Si O Si Si O O Si O Si O O O O Si O O O O O Si O O O O Hf O O O O Hf O O Hf O Hf Hf O O O O O Hf O Hf O Hf O Hf Hf Hf O Hf O Hf O Hf O Hf O O Hf O O Hf O Hf O O O O O O Hf Hf Hf Hf O O O O Hf O O O O O O O O O Hf O O Th Th O Ge Th O O O O Th O O O O Th O O O O Th O O O Ge", "tags": "110101100111101110000000111110101111000111001001001010011001101110010001122221121222121211112112111212122211222112112211121112211222222211112212111111111111111111111111", "positions_angstrom": [[0.894, 5.217, 13.153], [8.876, 1.857, 13.22], [9.562, 9.841, 6.704], [2.202, 5.749, 12.295], [8.583, 8.67, 6.096], [0.399, 3.853, 12.351], [0.946, 1.267, 11.759], [3.155, 3.699, 8.26], [9.185, 4.072, 6.0], [3.342, 4.892, 11.574], [-0.001, 9.621, 10.455], [9.34, 9.343, 12.778], [6.624, 8.697, 9.683], [2.905, 9.26, 7.992], [2.592, 0.083, 10.086], [5.812, 3.376, 10.159], [3.562, 9.374, 9.473], [1.441, 1.63, 7.695], [7.373, 2.01, 6.179], [2.531, 6.176, 7.71], [7.741, 3.559, 6.631], [5.068, 5.57, 7.989], [2.299, 7.861, 5.769], [6.284, 1.317, 8.451], [1.327, 10.317, 11.074], [1.162, 3.011, 9.943], [7.785, 9.599, 10.426], [4.849, 4.866, 12.197], [6.688, 0.505, 12.674], [8.574, 0.166, 7.721], [5.348, 0.086, 13.495], [7.752, 3.458, 8.286], [3.348, 8.759, 12.246], [6.954, 2.509, 9.366], [6.171, 4.171, 11.539], [7.637, 1.732, 12.217], [7.122, 0.737, 7.194], [2.515, 6.272, 6.092], [0.587, 4.054, 7.715], [1.833, 9.454, 12.391], [7.477, 9.835, 20.365], [8.879, 7.404, 11.033], [2.121, 0.061, 5.791], [1.067, 1.28, 6.126], [7.447, 6.783, 11.536], [4.037, 5.784, 5.615], [10.129, 0.573, 5.792], [3.344, 8.258, 10.667], [3.575, 5.255, 8.544], [0.416, 9.106, 7.216], [3.469, 5.484, 10.103], [7.108, 8.424, 6.795], [7.196, 7.052, 13.09], [5.492, 5.781, 6.429], [1.964, 9.177, 6.666], [5.198, 9.451, 9.33], [4.37, 10.021, 12.332], [1.657, 3.068, 8.432], [7.347, 8.009, 8.355], [1.34, 2.838, 11.525], [6.253, 7.478, 10.672], [6.373, 9.893, 6.636], [3.7, 7.726, 13.402], [2.901, 3.311, 11.785], [9.142, 9.022, 11.204], [0.985, 2.749, 5.417], [1.237, 5.369, 5.544], [7.871, 1.908, 10.595], [6.233, 7.219, 6.163], [6.572, 4.59, 6.103], [0.334, 4.105, 6.114], [7.365, 5.195, 11.229], [5.501, 9.475, 14.676], [1.972, 8.454, 22.524], [0.209, 3.521, 24.34], [3.72, 7.341, 22.811], [5.466, 5.934, 22.325], [0.249, 1.878, 20.691], [7.422, 4.716, 19.908], [7.225, 0.714, 24.276], [5.829, 0.249, 20.256], [3.716, 3.525, 24.338], [0.215, 0.712, 24.282], [3.714, 2.09, 22.813], [1.5, 4.816, 14.593], [0.22, 7.338, 22.818], [8.96, 6.142, 20.172], [7.212, 3.524, 24.335], [5.908, 1.337, 18.552], [8.41, 5.544, 15.537], [2.105, 6.612, 18.352], [5.498, 6.577, 18.422], [8.963, 4.674, 23.913], [7.15, 7.022, 20.754], [5.571, 5.713, 20.268], [1.959, 0.678, 22.328], [9.011, 0.579, 20.127], [6.55, 7.311, 15.874], [0.322, 3.024, 18.571], [1.962, 4.673, 23.913], [3.84, 7.932, 18.649], [5.464, 3.205, 22.518], [4.675, 7.499, 15.17], [3.713, 5.965, 24.279], [0.21, 2.087, 22.811], [3.727, 8.773, 24.339], [1.541, 5.807, 16.416], [5.18, 3.877, 19.086], [5.466, 4.675, 23.907], [7.22, 8.774, 24.337], [5.471, 8.458, 22.516], [1.777, 5.673, 20.195], [2.198, 3.798, 19.092], [8.964, 5.934, 22.332], [7.241, 6.047, 17.239], [8.973, 10.297, 18.083], [8.974, 9.926, 23.908], [8.974, 8.455, 22.524], [2.354, 9.337, 19.005], [1.896, 2.055, 14.2], [3.662, 1.688, 20.509], [0.225, 8.77, 24.345], [-0.038, 4.678, 19.852], [7.06, 2.976, 18.911], [1.692, 0.419, 20.159], [7.216, 2.09, 22.807], [5.473, 9.923, 23.908], [8.71, 6.81, 18.284], [7.007, 1.182, 16.122], [5.468, 0.681, 22.325], [7.212, 5.966, 24.285], [7.22, 7.341, 22.812], [3.717, 0.714, 24.281], [1.962, 3.202, 22.528], [8.969, 0.68, 22.321], [1.957, 5.929, 22.329], [0.274, 7.035, 20.679], [1.251, 1.226, 18.409], [7.302, 4.021, 17.232], [0.351, 7.328, 16.093], [0.214, 5.962, 24.29], [1.972, 9.923, 23.913], [7.181, 1.9, 20.714], [8.963, 3.208, 22.519], [0.329, 0.641, 14.258], [0.495, 9.102, 17.605], [5.745, 4.031, 14.975], [3.702, 3.299, 19.775], [8.854, 7.552, 14.494], [0.052, 9.811, 20.104], [3.672, 4.674, 20.876], [6.753, 3.097, 12.615], [1.341, 10.12, 15.944], [7.768, 3.42, 15.043], [10.231, 6.281, 13.282], [3.804, 7.152, 20.552], [3.903, 8.56, 16.652], [4.743, 1.333, 14.333], [3.624, 3.331, 14.841], [3.534, 5.923, 15.828], [9.583, 1.841, 15.941], [3.761, 2.208, 16.715], [8.939, 2.245, 18.769], [4.825, 0.366, 16.693], [4.949, 9.541, 18.949], [9.142, 9.649, 15.588], [0.538, 4.259, 17.069], [8.563, 0.528, 16.546]]}, "run_times": ["melt and quench of 2 cells with the learned potential PET-MAD, 64 runs (168 atoms): 3,576 to 6,918 s each on 4 vCPUs (AMD EPYC, Intel Xeon).", "r²SCAN relaxation, 127 runs (168 atoms): 183 to 1,219 s each on 16 vCPUs (AMD EPYC, Intel Xeon).", "HSE06 single point, 4 runs (168 atoms): 518 to 1,259 s each on 16 vCPUs (AMD EPYC, Intel Xeon)."]}